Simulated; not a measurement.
{"material": "amorphous Si₃N₄", "defect": "interstitial H", "method": "These results are calculated by density functional theory, in the hybrid HSE06 unless a key names another functional. The film is modelled by 6 periodic cells, with no surface, which were chosen from 32 for a low energy, a wide gap and few dangling bonds. First learned NEP potentials quenched them from the melt at about 20 K/ps and a chosen density, with springs against gas molecules, and the learned PET-MAD-S 1.6 annealed those. r²SCAN then aged each by keeping whichever of over 100 local disturbances lowered it, and r²SCAN+rVV10 relaxed it to zero stress. Plain r²SCAN then relaxed its atoms once more. Each site is a random hollow of a cell. The film only relaxes about the defect, and isn't melted or annealed with it, so an impurity that was there during growth may be bonded otherwise. The search can move the defect by a bond or more, and to another place at each charge. Our plane-wave PAW DFT code relaxed each charge at fixed volume and spin, first in r²SCAN (500 eV) from distorted starts and from the neighbouring charges' structures, and then in HSE06 (450 eV) from the best of those, at Γ. Spin–orbit coupling and zero-point motion are left out. Charged cells have Kumagai and Oba's correction, and vertical levels that of Gake et al., both in our own code, with the film's dielectric constants from perturbation theory in r²SCAN, at Γ in one to three of its cells.", "known_error": "In our tests, mostly on vacancies, H and main-group guests in oxides and nitrides, a site's thermodynamic level in HSE06 moved by 0.05 eV in VASP at the same structures (root mean square), by 0.2 in a cell four times as large, and by 0.2 with 60% more starts, which moved a mean of six sites by 0.1. Most hardly moved, and a few by 1 eV or more. Those starts moved HSE06's vertical levels by 0.4 eV, and formation energies in both HSE06 and r²SCAN by 0.2, apart from two sites in Si₃N₄. Where we compared them, HSE06's gaps of such cells lay from about 1.5 eV under measured ones (SiO₂ and AlN) to about 1 over (Nb₂O₅), so whether a level near an edge is in a real film's gap isn't settled.", "check_against_measurements": "We found no measured level of an identified defect in an amorphous nitride. In HSE06, eleven vertical levels in amorphous oxides were 0.9 eV from measured absorption, photoemission and detrapping energies (root mean square), which misses our bar of 0.6, though an absorption also has the attraction that these leave out. The error in a change was 1.2 eV, against 2.1 for predicting none. HSE06's thermodynamic levels in two silicate glasses failed against redox potentials in melts: under 80% of pairs were in order, and changes were worse than predicting none. A melt compensates each charge and these cells don't, and the errors follow the defect's charge, by about 1 eV for each unit.", "definitions": "A level is the Fermi level at which two relaxed charges are equal in energy, whatever barrier lies between them. A vertical level keeps the atoms of its first charge, and has no attraction between electron and hole. Each method's edges are its own highest filled and lowest empty levels of the same cell with nothing added. They can be tail states, and they and the film's own traps can lie on the miscoordinated atoms that a fast quench leaves. U is the level at which a charge gains an electron less that at which it loses one. It is given only at sites where every carrier is on or beside the defect, so its mean needn't be the difference of the mean levels. A carrier counts as spread if under about half of it lies in a sphere of 15 atoms' volume. So small a cell can't hold a shallow, hydrogen-like state. A state with no unpaired electron is spin-restricted. Each method has its own state of each charge, which is the lowest that it found, except that one with a spread carrier has to be 0.7 eV lower to count, and one with a carrier trapped elsewhere 0.5 eV. Charges that weren't tried can be lower, as the film itself can trap further carriers. A bond is any contact within 0.45 Å of the covalent radii's sum that no third atom bridges at over 80°. Formation energies have the Fermi level at the method's own valence edge, and exchange atoms with H₂ molecules. They leave out what the glass itself gained, where undoing the defect shows a gain. An atom's spin or share is that in its Voronoi cell.", "charges_tried": ["+1", "0", "−1"], "site": "11 of 12", "place_angstrom": [6.84, 7.26, 4.79], "the_host_cells_atoms_by_number_of_bonds_in_r2scan": {"N": {"3": 62, "4": 2}, "Si": {"4": 46, "5": 2}}, "structure_before_relaxing_made_from_the_r2scan_host": {"lattice_angstrom": [[10.525, -0.231, 0.111], [-0.231, 10.888, -0.115], [0.111, -0.115, 10.634]], "positions_angstrom": {"N1": [6.14, 2.13, 5.63], "N2": [4.15, 8.65, 9.41], "N3": [0.0, 9.87, 6.11], "N4": [9.1, 1.1, 1.69], "N5": [2.66, 4.14, 2.03], "N6": [0.7, 3.73, 5.88], "N7": [0.6, 5.98, 2.21], "N8": [2.1, 9.37, 7.78], "N9": [10.3, 8.04, 4.06], "N10": [5.44, 8.87, 4.57], "N11": [0.12, 5.37, 7.87], "N12": [2.52, 6.54, 8.42], "N13": [10.25, 6.74, 10.46], "N14": [2.95, 8.1, 3.12], "N15": [2.86, 10.4, 5.28], "N16": [4.92, 2.4, 8.09], "N17": [0.61, 7.28, 6.35], "N18": [9.26, -0.08, 9.71], "N19": [9.66, 2.34, 9.97], "N20": [4.09, 3.38, 10.2], "N21": [3.01, 10.22, 1.38], "N22": [3.93, 6.18, 0.25], "N23": [1.98, 7.76, 0.43], "N24": [7.97, 9.68, 3.12], "N25": [8.22, 8.2, 5.68], "N26": [0.35, 0.19, 3.72], "N27": [6.12, 10.61, 1.55], "N28": [1.26, 1.12, 6.49], "N29": [5.15, 4.62, 6.05], "N30": [10.47, 2.83, 3.38], "N31": [7.03, 5.16, 3.85], "N32": [1.1, 1.26, 0.99], "N33": [8.49, 5.02, 9.68], "N34": [3.44, 2.35, 5.84], "N35": [2.41, 1.85, 3.49], "N36": [1.78, 5.57, 4.56], "N37": [8.13, 8.81, 0.47], "N38": [6.83, 9.54, 8.66], "N39": [6.42, 5.4, 0.99], "N40": [5.69, 7.95, 1.97], "N41": [5.95, 7.3, 7.39], "N42": [8.55, 3.98, 1.61], "N43": [3.24, 7.78, 5.89], "N44": [8.38, 3.35, 5.62], "N45": [6.32, 7.19, 10.03], "N46": [8.67, 6.76, 2.26], "N47": [4.72, 10.14, 7.23], "N48": [7.15, 2.58, 10.06], "N49": [4.84, 0.74, 3.73], "N50": [4.03, 1.66, 1.36], "N51": [7.44, 1.88, 3.26], "N52": [3.21, 0.65, 9.47], "N53": [7.64, 5.71, 6.67], "N54": [7.04, 10.66, 5.75], "N55": [5.97, 4.81, 8.76], "N56": [2.23, 3.36, 8.13], "N57": [9.67, 5.49, 4.77], "N58": [7.55, 1.21, 7.78], "N59": [4.93, 3.42, 3.47], "N60": [4.44, 6.27, 3.86], "N61": [1.66, 4.91, 10.36], "N62": [8.75, 7.65, 8.43], "N63": [0.15, 9.09, 1.59], "N64": [9.34, 1.27, 5.51], "Si65": [6.0, 5.54, 7.22], "Si66": [1.6, 10.38, 6.49], "Si67": [8.34, 9.19, 9.41], "Si68": [9.95, 9.41, 3.14], "Si69": [3.11, 4.68, 0.42], "Si70": [2.07, 8.8, 1.75], "Si71": [3.39, 1.04, 4.69], "Si72": [2.76, 0.76, 0.57], "Si73": [5.68, 3.25, 9.38], "Si74": [6.94, 5.61, 9.91], "Si75": [6.44, 10.62, 7.35], "Si76": [1.4, 4.75, 3.05], "Si77": [4.68, 0.23, 2.08], "Si78": [8.56, 3.54, 10.53], "Si79": [7.62, 5.35, 2.2], "Si80": [7.73, 0.42, 2.46], "Si81": [8.31, 1.43, 9.26], "Si82": [0.03, 0.45, 5.46], "Si83": [3.52, 10.02, 8.53], "Si84": [10.05, 1.04, 0.24], "Si85": [0.92, 6.4, 0.55], "Si86": [4.72, 7.88, 3.34], "Si87": [3.43, 2.38, 8.95], "Si88": [5.4, 6.75, 0.8], "Si89": [5.9, 2.08, 3.99], "Si90": [7.67, 7.37, 7.05], "Si91": [4.92, 2.91, 6.47], "Si92": [7.75, 1.63, 6.09], "Si93": [7.14, 9.31, 4.81], "Si94": [3.21, 7.25, 9.87], "Si95": [9.61, 6.15, 8.97], "Si96": [9.91, 2.84, 5.18], "Si97": [3.59, 2.8, 2.58], "Si98": [9.41, 7.81, 1.01], "Si99": [4.15, 9.3, 5.74], "Si100": [8.1, 4.95, 5.23], "Si101": [0.47, 5.53, 5.91], "Si102": [5.34, 4.91, 4.3], "Si103": [8.87, 2.61, 2.54], "Si104": [2.08, 7.7, 7.17], "Si105": [0.91, 1.52, 2.78], "Si106": [9.96, 6.51, 3.39], "Si107": [2.89, 6.87, 4.43], "Si108": [6.92, 9.07, 1.65], "Si109": [1.61, 4.97, 8.63], "Si110": [10.02, 8.13, 5.72], "Si111": [5.72, 8.21, 8.82], "Si112": [1.89, 2.71, 6.55], "H113": [6.84, 7.26, 4.79]}}, "gap_in_hse06_ev": 4.1, "gap_in_r2scan_ev": 3.12, "levels": [{"charges": "+1/0", "above_valence_edge_in_hse06_ev": 2.63, "below_conduction_edge_in_hse06_ev": 1.48, "above_valence_edge_in_r2scan_ev": 1.93, "notes_on_hse06": ["Here a carrier lies mainly on the film's atoms beyond the defect's first neighbours at charge 0, in a trap that the film has anyway or that the defect made."]}, {"charges": "0/−1", "above_valence_edge_in_hse06_ev": 1.72, "below_conduction_edge_in_hse06_ev": 2.39, "above_valence_edge_in_r2scan_ev": 1.0, "notes_on_hse06": ["Here a carrier lies mainly on the film's atoms beyond the defect's first neighbours at charge 0, in a trap that the film has anyway or that the defect made."]}, {"charges": "+1/−1", "above_valence_edge_in_hse06_ev": 2.17, "below_conduction_edge_in_hse06_ev": 1.93, "above_valence_edge_in_r2scan_ev": 1.47}], "states_in_hse06": [{"charge": "+1", "unpaired_electrons": 0, "carriers": "on or beside the defect", "lowest_of_the_charges_tried_at_fermi_levels": "below 2.17 eV", "formation_energy_in_hse06_ev": -1.17, "formation_energy_in_r2scan_ev": -0.47, "correction_included_in_hse06_ev": 0.23, "bonds_of_the_added_H": "N at 1.02 Å", "unpaired_electrons_tried_in_either_method": [0], "starts": {"HSE06": 1, "r²SCAN": 17}, "largest_force_ev_per_angstrom": 0.024, "relaxed_positions_of_atoms_that_moved_over_0.15_angstrom": {"H113": [8.03, 7.33, 4.94]}}, {"charge": "0", "unpaired_electrons": 1, "carriers": "some trapped elsewhere in the film", "formation_energy_in_hse06_ev": 1.46, "formation_energy_in_r2scan_ev": 1.46, "bonds_of_the_added_H": "N at 1.02 Å", "atoms_with_most_spin": [{"atom": "Si76", "spin": 0.57, "from_the_added_atom_angstrom": 5.2, "bonds": "N at 1.75, N at 1.76, N at 1.78 Å"}], "other_minima": [{"uncorrected_energy_over_this_in_hse06_ev": 1.03, "unpaired_electrons": 1}], "unpaired_electrons_tried_in_either_method": [1], "starts": {"HSE06": 2, "r²SCAN": 25}, "largest_force_ev_per_angstrom": 0.033, "relaxed_positions_of_atoms_that_moved_over_0.15_angstrom": {"N4": [8.97, 1.04, 1.6], "N5": [2.84, 4.26, 2.02], "N30": [10.21, 2.56, 3.42], "N36": [1.85, 5.71, 4.66], "N64": [9.33, 1.27, 5.67], "Si76": [1.6, 4.82, 3.13], "H113": [8.05, 7.33, 4.95]}}, {"charge": "−1", "unpaired_electrons": 0, "lowest_of_the_charges_tried_at_fermi_levels": "above 2.17 eV", "formation_energy_in_hse06_ev": 3.18, "formation_energy_in_r2scan_ev": 2.46, "correction_included_in_hse06_ev": 0.17, "bonds_of_the_added_H": "Si at 1.47 Å", "unpaired_electrons_tried_in_either_method": [0], "starts": {"HSE06": 1, "r²SCAN": 18}, "largest_force_ev_per_angstrom": 0.034, "relaxed_positions_of_atoms_that_moved_over_0.15_angstrom": {"N5": [2.78, 4.24, 2.02], "N10": [5.51, 8.94, 4.71], "N14": [2.63, 8.05, 3.1], "N25": [8.27, 8.29, 5.79], "N30": [10.29, 2.65, 3.4], "N36": [1.95, 5.68, 4.61], "Si76": [1.78, 5.15, 3.02], "Si86": [5.62, 7.58, 3.7], "Si107": [3.01, 7.08, 4.37], "H113": [7.04, 7.33, 3.98]}}]}